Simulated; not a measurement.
{"formula": "BaHfSi3O9", "space_group": "P-6c2", "property": "electronic permittivity and Born charges", "method": {"name": "HSE06 perturbation theory, with the ions held, on the structure from r²SCAN", "program": "dft", "known_error": "In our tests of HSE06 on 19 crystals without moments, the electronic permittivity was typically 2% from the measured one, and at worst 35% too low."}, "notes": ["The indices and the reflectance, at normal incidence, hold well below the gap and above the vibrations, and the polarisability is by Clausius and Mossotti's relation.", "Tensors have x along a and y in the plane of a and b, and a Born tensor is that of the atom at its site's listed position, with a row for each direction of the field. An element's sites are numbered in the structure's order.", "The structure's stability wasn't tested in HSE06.", "The values leave out spin–orbit coupling.", "The remaining notes are on the crystal's structure and ground state.", "The gap in r²SCAN is typically 20 to 30% too narrow, by our tests."], "values": {"electronic_permittivity": 2.73, "refractive_index": 1.65, "principal_refractive_indices": [1.653, 1.653, 1.653], "birefringence": 0.0, "reflectance_below_the_gap": 0.061, "electronic_polarisability_Å3_per_formula_unit": 17.4, "electronic_permittivity_tensor": [[2.73, 0, 0], [0, 2.73, 0], [0, 0, 2.73]], "born_charges_e": [{"site": "Ba", "mean": 2.7, "tensor": [[2.93, 0, 0], [0, 2.93, 0], [0, 0, 2.23]]}, {"site": "Hf", "mean": 4.91, "tensor": [[4.73, 0, 0], [0, 4.73, 0], [0, 0, 5.25]]}, {"site": "Si", "mean": 3.36, "tensor": [[2.88, 0.02, 0], [0.35, 3.77, 0], [0, 0, 3.43]]}, {"site": "O1", "mean": -1.81, "tensor": [[-1.44, 0.43, 0], [0.29, -2.81, 0], [0, 0, -1.17]]}, {"site": "O2", "mean": -2.05, "tensor": [[-1.7, -0.34, 0.75], [-0.39, -2.06, 0.43], [0.8, 0.52, -2.38]]}]}, "structure": {"cell": {"a": 6.772, "c": 10.021}, "sites": [["Ba", "2a", 0, 0, 0], ["Hf", "2c", "1/3", "2/3", 0], ["Si", "6k", 0.4443, 0.0529, 0.25], ["O", "6k", 0.4202, 0.2827, 0.25], ["O", "12l", 0.0869, 0.4081, 0.1165]], "relaxed_in": "r²SCAN", "starting_structure": "a calculated one from the Materials Project"}, "ground_state": {"method": "r²SCAN", "program": "dft", "energy_above_hull_meV_per_atom": 0, "magnetic_order": "none"}, "run_times": {"this_property": ["HSE06 single point (28 atoms, 18 k-points): 26 s on 16 vCPUs (AMD EPYC).", "HSE06 DFPT permittivity and Born charges with their ground state (28 atoms, 18 k-points): 4.8 min on 32 vCPUs (AMD EPYC).", "Together these used 2.7 vCPU-hours."]}}